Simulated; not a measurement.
{"formula": "Cu2MgSnTe4", "space_group": "I-4", "property": "Seebeck coefficient against doping and temperature", "of": {"carriers": "holes"}, "method": {"name": "Boltzmann equation at a constant relaxation time, on r²SCAN's bands with spin–orbit coupling and without rVV10", "program": "The DFT code and BoltzTraP2 26.3.1", "known_error": "In our tests on six undoped semimetals at 300 K, it had the wrong sign in four, and missed the measured coefficients by 9 to 177 μV/K. In later tests with the DFT code on ScAs and WSi₂, whose bands overlap by over 1 eV, it had the right signs, and missed their small coefficients by up to 7 μV/K. In our tests on 18 doped crystals with gaps under 1 eV in r²SCAN, it missed 76 measured coefficients by 24 μV/K in the median, and nine in ten by under 100."}, "notes": ["BoltzTraP2 interpolated the bands from 263 k-points that symmetry leaves distinct, and misses further points near the edges by about 2 meV.", "The undoped values hang on the gap, and the coefficient above all on the assumption that electrons and holes have the same relaxation time.", "Each mass is that of one parabolic band with as many holes and the same conductivity or Seebeck coefficient. Those are of the holes alone, and count the undoped crystal's own among them.", "The values without an axis are for grains of all orientations side by side.", "While one sign of carrier conducts, the coefficient depends on how the relaxation time changes with energy, and not on its length. The second set of values has scattering in proportion to the density of states, which in doped crystals missed measurements by more, nearly always falling short, and sometimes had the wrong sign.", "Doping only moves the Fermi level in the static crystal's bands, which is crude at 10²¹ per cm³. Phonon drag and polarons are left out, and whether the crystal can be so doped or so heated isn't calculated.", "The remaining notes are on the crystal's structure and ground state.", "The ground state's two gaps alone don't show whether spin–orbit coupling has inverted the bands.", "r²SCAN+rVV10 puts Cu's and Ag's filled d levels too high, so such a compound's gap is typically 0.6 to 1.1 eV too narrow, and can close.", "With spin–orbit coupling a gap in r²SCAN+rVV10 is usually too narrow, unless the bands are inverted, so it needn't be nearer the real one than the gap without."], "caution": "Some of these results are doubtful; see the notes after them.", "structure": {"cell": {"a": 6.178, "c": 12.358}, "sites": [["Cu", "2a", 0, 0, 0], ["Cu", "2c", 0, 0.5, 0.25], ["Mg", "2b", 0, 0, 0.5], ["Sn", "2d", 0, 0.5, 0.75], ["Te", "8g", 0.2196, 0.2509, 0.1233]], "relaxed_in": "r²SCAN+rVV10", "starting_structure": "a calculated one from the Open Quantum Materials Database"}, "values": {"net_doping_per_cm3": [1e+18, 1e+19, 1e+20, 1e+21], "seebeck_coefficient_microvolt_per_K": {"300 K": [-22, 212, 102, 37], "600 K": [-53, 16, 164, 73], "900 K": [-38, -16, 140, 105]}, "seebeck_coefficient_with_scattering_by_density_of_states_microvolt_per_K": {"300 K": [-119, 106, 57, 6], "600 K": [-103, -76, 75, 16], "900 K": [-75, -69, 14, 28]}, "seebeck_coefficient_by_axis_microvolt_per_K": {"a": {"300 K": [-30, 210, 102, 36], "600 K": [-68, 1, 162, 71], "900 K": [-62, -40, 127, 101]}, "c": {"300 K": [-2, 218, 103, 37], "600 K": [-16, 52, 169, 76], "900 K": [26, 47, 169, 111]}}, "conductivity_over_relaxation_time_1e18_per_ohm_m_s": {"300 K": [0.3, 0.58, 4.9, 36], "600 K": [1.8, 1.8, 4.8, 35], "900 K": [4.3, 4.2, 5.6, 34]}, "conductivity_over_relaxation_time_by_axis_1e18_per_ohm_m_s": {"a": {"300 K": [0.32, 0.6, 5.0, 36], "600 K": [2.0, 1.9, 4.8, 35], "900 K": [4.7, 4.6, 5.7, 34]}, "c": {"300 K": [0.27, 0.55, 4.7, 36], "600 K": [1.6, 1.6, 4.6, 35], "900 K": [3.5, 3.5, 5.2, 34]}}, "undoped_seebeck_coefficient_microvolt_per_K": {"300 K": -83, "600 K": -60, "900 K": -41}, "undoped_seebeck_coefficient_with_scattering_by_density_of_states_microvolt_per_K": {"300 K": -149, "600 K": -105, "900 K": -76}, "undoped_seebeck_coefficient_by_axis_microvolt_per_K": {"a": {"300 K": -91, "600 K": -75, "900 K": -64}, "c": {"300 K": -65, "600 K": -23, "900 K": 23}}, "undoped_conductivity_over_relaxation_time_1e18_per_ohm_m_s": {"300 K": 0.32, "600 K": 1.9, "900 K": 4.3}, "undoped_conductivity_over_relaxation_time_by_axis_1e18_per_ohm_m_s": {"a": {"300 K": 0.33, "600 K": 2.0, "900 K": 4.7}, "c": {"300 K": 0.28, "600 K": 1.6, "900 K": 3.5}}, "undoped_carriers_of_each_sign_per_cm3": {"300 K": 2e+18, "600 K": 1.3e+19, "900 K": 3.8e+19}, "fermi_level_below_the_valence_band_top_eV": {"300 K": [-0.04, 0.0, 0.1, 0.36], "600 K": [-0.05, -0.03, 0.07, 0.34], "900 K": [-0.06, -0.05, 0.04, 0.32]}, "conductivity_mass_in_electron_masses": {"300 K": [0.54, 0.54, 0.57, 0.78], "600 K": [0.59, 0.59, 0.61, 0.8], "900 K": [0.65, 0.66, 0.67, 0.84]}, "seebeck_mass_in_electron_masses": {"300 K": [0.75, 0.76, 0.8, 1.2], "600 K": [0.83, 0.83, 0.88, 1.3], "900 K": [0.95, 0.95, 0.98, 1.3]}, "highest_power_factor_over_relaxation_time_1e10_W_per_m_K2_s": {"300 K": 5.2, "600 K": 19, "900 K": 37}, "doping_at_that_power_factor_per_cm3": {"300 K": 7e+19, "600 K": 1e+21, "900 K": 1e+21}, "seebeck_coefficient_at_that_power_factor_microvolt_per_K": {"300 K": 121, "600 K": 73, "900 K": 105}, "with_a_coefficient_of_at_least_100_microvolt_per_K": {"highest_power_factor_over_relaxation_time_1e10_W_per_m_K2_s": {"600 K": 18}, "doping_at_that_power_factor_per_cm3": {"600 K": 4e+20}, "seebeck_coefficient_at_that_power_factor_microvolt_per_K": {"600 K": 101}}, "gap_of_these_bands_eV": 0.08}, "ground_state": {"method": "r²SCAN+rVV10", "program": "dft", "energy_above_hull_meV_per_atom": 30, "magnetic_order": "none"}, "notes_on_the_results": {"notes": ["The undoped crystal's own electrons and holes change the coefficient by 10 μV/K or more up to 10¹⁹ per cm³ at 300 K, up to 10²⁰ at 600 K and up to 10²⁰ at 900 K, and the second set's often at heavier doping and lower temperature too. Those values, of which some even have their sign reversed, hang on the gap, and on giving electrons and holes the same relaxation time. r²SCAN usually makes a gap too narrow. HSE06 gives these bands a gap of 0.54 eV.", "The bands have a gap of 0.08 eV, against a gap of 0.22 eV without spin–orbit coupling. A narrow gap or an overlap can change much with the method, and these results with it.", "Within 0.3 eV of their top, the valence bands have maxima at Γ (one valley) and at Γ (one valley, 0.02 eV lower).", "The highest power factor is sought among the dopings of 10¹⁷ to 10²¹ per cm³ that give the coefficient the carriers' own sign, and leave the Fermi level within 0.5 eV of the gap. At 600 and 900 K it is still rising at one of those limits. At 600 K its coefficient is under 100 μV/K in size, so the carriers' own conduction of heat would leave a poor thermoelectric."]}, "run_times": {"this_property": ["r²SCAN single point, 2 runs (8 atoms): 8 s (36 k-points) and 13 s (144 k-points) on 4 vCPUs (AMD EPYC).", "r²SCAN single point with band energies, 3 runs (8 atoms, 5×5×5 k-mesh): from 11 s (bands at 3 k-points) to 29 s (bands at 80 k-points) on 4 vCPUs (AMD EPYC), summing to 53 s.", "r²SCAN+SOC single point with band energies, 4 runs (8 atoms, 75 k-points): from 16 s (bands at 26 k-points) to 38 s (bands at 126 k-points) on 16 vCPUs (AMD EPYC), summing to 1.9 min.", "BoltzTraP2, band interpolation and Boltzmann transport (8 atoms, 10 bands, 263 irreducible k-points): 9 s on 4 vCPUs (Intel Xeon).", "BoltzTraP2, band interpolation and search for valleys (8 atoms, 10 bands, 263 irreducible k-points): 7 s on 4 vCPUs (Intel Xeon).", "Together these used 36 vCPU-minutes."]}}